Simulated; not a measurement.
{"formula": "Li3YPu2S6", "space_group": "C2/m", "property": "refractive index and optical absorption", "method": {"name": "r²SCAN by independent particles, moved to HSE06's gap, without excitons, local fields, phonons or spin–orbit coupling", "program": "dft", "known_error": "We have no test on magnets, and in our tests on 54 other crystals with direct gaps over 1.2 eV, it missed the refractive index measured below the gap by 3% on average."}, "notes": ["Spin–orbit coupling, which is left out, splits a partly filled f shell, and may change the gap and this spectrum markedly.", "The onsets share the error of HSE06's gap. We have no test on such magnets, and in our tests on four magnetic dioxides of actinides HSE06 missed the measured gap by 0.3 eV on average.", "The remaining notes are on the crystal's structure and ground state.", "A partly filled 5f shell has several states in r²SCAN, and a calculation can end in one that is up to 0.1 eV per atom above the lowest, with another gap and another ranking of the magnetic orders.", "r²SCAN puts the filled 5f levels of plutonium too high and the empty ones too low, so the real gap may be much wider than r²SCAN's.", "With spin–orbit coupling a gap in r²SCAN is usually too narrow, so it needn't be nearer the real one than the gap without.", "r²SCAN can choose the wrong magnetic order, or give one to a crystal that really has none."], "caution": "Some of these results are doubtful; see the notes after them.", "structure": {"cell": {"a": 6.905, "b": 11.956, "c": 6.574, "beta": 110.46}, "sites": [["Li", "2a", 0, 0, 0], ["Li", "4g", 0, 0.3379, 0], ["Y", "2d", 0, 0.5, 0.5], ["Pu", "4h", 0, 0.1671, 0.5], ["S", "4i", 0.2556, 0, 0.7508], ["S", "8j", 0.2521, 0.1638, 0.2482]], "relaxed_in": "r²SCAN", "starting_structure": "a calculated one from the Alexandria database"}, "values": {"refractive_index_at_long_wavelengths": 2.33, "electronic_permittivity": 5.43, "refractive_index_at_589_nm": 2.48, "refractive_index_at_589_nm_by_polarisation": {"perpendicular to the ab plane": 2.3, "along a": 2.54, "along b": 2.6}, "birefringence_at_long_wavelengths": 0.207, "birefringence_at_589_nm": 0.302, "abbe_number": null, "onset_of_direct_absorption_at_1_per_μm_eV": 2.49, "onset_above_band_gap_eV": 0.07, "onset_of_direct_absorption_at_10_per_μm_eV": 3.18, "direct_absorption_at_589_nm_per_μm": 0, "efficiency_of_an_ideal_solar_cell_0.5_μm_thick_by_direct_absorption_percent": 11.9}, "ground_state": {"method": "r²SCAN", "program": "dft", "energy_above_hull_meV_per_atom": 9, "magnetic_order": "antiferromagnetic"}, "notes_on_the_results": {"notes": ["Every transition is moved up by 1.59 eV, which makes the least direct gap 2.49 eV, as in HSE06. The band gap in HSE06 is 2.42 eV, and without phonons nothing is absorbed between the two.", "The transition across r²SCAN's least direct gap is forbidden or nearly so: its Kane energy 2|p|²/m is under 0.01 eV. The first transition at that point whose mean Kane energy is 1 eV or more lies 2.96 eV higher.", "The polarisations' onsets lie close together: their spread, from where one reaches 1 per μm to where all do, is 0.04 eV.", "Up to 9 eV, the mean ε₂, smoothed by 0.1 eV, has a peak of 5.6 at 6.2 eV.", "The mean index rises by 0.2081 from 656 to 486 nm, for an Abbe number of 7.1, which doesn't count, since the crystal absorbs at or near those wavelengths.", "Sunlight (AM1.5G) offers 7.2 mA/cm² above the band gap of 2.42 eV, of which a film 500 nm thick on a mirror, with no reflection at its front, absorbs 6.1 by direct transitions. With only the radiative loss of a perfect absorber with that gap, a film's efficiency would be 11.9%. That is as uncertain as the absorption near the edge.", "The shift exceeds the gap that it corrects, so the strength of the absorption near the edge is uncertain. Where that absorption is strong, the index is uncertain too, even at long wavelengths. In a magnet one shift for all transitions is crude, and those within an ion's own shell, which colour many such crystals, are missing. Its magnetic order, with its orbitals, has less symmetry than the given structure, and so adds to any difference between polarisations. Domains, or warmth, would average that part out. With Pu, spin–orbit coupling could lower the edge by anything from almost nothing to about 1.2 eV, and no value from this spectrum is corrected for that. If p, d or f levels of Pu form a band edge, spin–orbit coupling mixes them, which can brighten a weak or forbidden transition, though not one that parity forbids. r²SCAN misplaces the f levels of Pu, so the transitions from or to them are unreliable.", "The remaining notes are on the crystal's structure and ground state.", "The ground state's moments on plutonium are the spins alone, without the orbital moments that spin–orbit coupling brings. The real moments on plutonium, and their order, may be quite different, or they may vanish.", "In its magnetic order, a distortion shifts atoms by up to 0.01 Å, which is averaged out in the structure that is given.", "The ground state's band edges weren't searched for again with spin–orbit coupling, so its gap with that may be too wide."]}, "run_times": {"this_property": ["HSE06 single point with band energies, with its SCF unconverged, 2 runs (48 atoms, 9 k-points, bands at 6 k-points, spin-polarised): 5.8 to 10 min each on 32 vCPUs (Intel Xeon).", "PBEsol+U single point, with its SCF unconverged (48 atoms, 4 k-points, spin-polarised): 3.7 min on 4 vCPUs (Intel Xeon).", "PBEsol+U single point, 2 runs (48 atoms, 4 k-points, spin-polarised): 38 s to 10 min each on 4 vCPUs (Intel Xeon).", "PBEsol+U search for the lowest filling of the orbitals (48 atoms, 4 k-points, spin-polarised, light settings): 14 min on 4 vCPUs (Intel Xeon).", "HSE06 single point with band energies (48 atoms, 9 k-points, bands at 6 k-points, spin-polarised): 79 min on 32 vCPUs (Intel Xeon).", "r²SCAN single point with independent-particle optics, 2 runs (48 atoms, 48 k-points, spin-polarised): 10 min (1 k-point for the optics, 183 empty bands) and 2.0 h (307 empty bands, k·p interpolation between the k-points) on 32 vCPUs (Intel Xeon).", "Together these used 122 vCPU-hours."]}}